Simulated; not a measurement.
{"property": "adsorption energy", "adsorbate": "CH4", "adsorbate_name": "methane", "adsorbate_formula": "CH4", "surface": "bare Nb(110)", "series": ["Adsorption of the hydrides of C, N, O and F on bare Nb(110), changing the element", "Adsorption of CH4 on the close-packed faces of bare metals, changing the metal"], "definition": "The energy of the slab with one adsorbate, less those of the relaxed clean slab and the free adsorbate, so that a negative one means binding. It has no zero-point, thermal or spin–orbit term.", "method": "Plane-wave PAW DFT, with a dipole correction and Gaussian smearing of 0.2 eV, extrapolated to none. r²SCAN+rVV10 relaxed the slabs at a cutoff of 570 eV with a Γ-centred 3×3 mesh. rev-vdW-DF2 and vdW-DF2 each relaxed the lowest structure and its references again, with no search of its own (so a looser form may be lower in it) and with the slab scaled to its own lattice, at 510 eV (570 for vdW-DF2). The free adsorbate is in a box, at Γ with 0.01 eV of smearing. The DFT code's cutoffs are the middle of a smooth edge, and its single points have its search for lower electronic states. The slab's runs have no spin.", "slab": "The slab was cut from the bulk crystal, with 4 atomic layers. The lowest 2 are held at the bulk's places. Its cell has 64 Nb, and one adsorbate on one side, which is 0.81 per nm².", "search": "The learned potential PET-MAD with D3 and another learned potential proposed poses from 208 starts and 48 further moves. DFT took a few steps in 10 trials, and went on to relax 4. The search was for the whole molecule, and didn't look for its reactions, whose products may lie much lower. Starts were put in contact, so a barrier may lie between the gas and a structure here.", "known_errors": "Against 16 measured energies of NH₃ and small organic molecules on Cu, Ag, Au and Pt, r²SCAN+rVV10 failed our check. It missed them by 0.22 eV on average (31% of their mean), always binding too strongly, and changes between like cases by 0.22 eV (42%). The other methods' errors in the energies were 11% in rev-vdW-DF2, 34% in vdW-DF2 and 55% in RPBE (4 cases). Against the RPA on its own structures, on Cu, Ru, Mo and TiN, r²SCAN+rVV10 bound molecules more strongly by 0.42 eV on average (44%, in 38 cases), and atoms and radicals by 0.45 eV (12%, in 17). rev-vdW-DF2 did so by 21% and 13%. In 70 random cases, two searches that were at least as thorough as this one differed by over 0.05 eV in five (by up to 1.2 eV, or about 50%), and in a sixth only one of them found a minimum with the molecule whole. So a lower structure is missed in a few per cent or more. In 25 cases, 1.3 to 2 times the area moved the energy by 0.02 eV on average (1%), and 0.19 at most. On ten metallic faces two more held layers moved CO's and O's energies by 0.06 eV on average (2%), and by 0.13 at most.", "adsorption_energy_eV": {"r²SCAN+rVV10": -0.14, "rev-vdW-DF2": -0.11, "vdW-DF2": -0.11}, "agreement": "The 3 functionals agree on the sign. They span 0.03 eV, or 21% of r²SCAN+rVV10's value.", "in_r²SCAN+rVV10": {"geometry": {"about": "A bond here is a distance within 0.4 Å of the sum of two covalent radii, or 0.3 Å with H.", "binding": "No atom of it is within bonding distance of the surface, and it has no ordinary hydrogen bond.", "pair_that_comes_nearest_to_a_bond_ang": {"adsorbate H to surface Nb": 2.73}, "height_of_its_lowest_C_over_the_outermost_Nb_ang": 3.3, "its_most_changed_bonds_free_and_adsorbed_ang": {"C–H": [[1.087, 1.097], [1.088, 1.095], [1.087, 1.088], [1.088, 1.088]]}, "largest_move_in_the_slab_but_for_H_ang": {"Nb": 0.06}, "shortest_distance_to_its_periodic_images_ang": 9.99}, "parts_of_the_energy_eV": {"straining_the_slab": 0.02, "straining_the_adsorbate": 0.01, "joining_the_two_in_those_shapes": -0.17}, "rVV10's_term_within_the_whole_eV": -0.12, "bader_charges_e": {"net_on_the_adsorbate's_atoms": -0.06}, "dipole_of_the_free_adsorbate_debye": 0.0, "work_function_clean_and_covered_eV": [4.67, 4.42], "d_band_centre_of_the_clean_site_from_the_fermi_level_eV": {"Nb": 0.98}, "vibrations": {"about": "Harmonic and unscaled. The slab is fixed. Modes against the surface are rough, and those under 100 cm⁻¹ aren't listed.", "free_per_cm": [3151, 3149, 3149, 3031, 1561, 1561, 1326, 1325, 1325], "adsorbed_per_cm": [3150, 3101, 3028, 2944, 1539, 1522, 1324, 1314, 1266, 151, 138], "change_of_zero_point_energy_on_adsorption_eV": 0.01}, "other_relaxed_structures": [{"binding": "Its H is near enough to the surface's Nb for a long or partial bond.", "closest_bonds": ["adsorbate H (which had bonds to 1 C) to surface Nb, 2.62 Å"], "energy_from_the_same_zero_eV": -0.14}], "structure": {"about": "In Å, from the slab's nearest atom, with z along the outward normal.", "cell_ang": [[11.411, 0.0, 0.0], [-3.804, 10.758, 0.0], [0.0, 0.0, 24.0]], "adsorbate": ["C 0.00 -0.05 3.24", "H 0.73 -0.53 2.58", "H -0.51 -0.82 3.82", "H -0.75 0.50 2.65", "H 0.52 0.65 3.88"], "nearest_atoms_of_the_slab": ["Nb 0.00 0.00 0.00", "Nb 0.96 -2.70 -0.07", "Nb 2.87 0.00 -0.07", "Nb -2.87 0.01 -0.07", "Nb -0.96 2.70 -0.07", "Nb -1.90 -2.69 -0.08", "Nb 1.90 2.69 -0.08", "Nb 3.82 -2.70 -0.06", "Nb -3.82 2.70 -0.06", "Nb 1.90 -1.34 -2.29"]}}, "as_the_other_functionals_relaxed_it": {"rev-vdW-DF2": {"lattice_longer_by_percent": 0.0, "distance_from_its_H_to_Nb_ang": 3.27}, "vdW-DF2": {"lattice_longer_by_percent": 2.6, "distance_from_its_H_to_Nb_ang": 3.58}}, "orbital_levels_from_the_vacuum_eV": {"about": "An empty level within 1.2 eV of the vacuum is left out.", "r²SCAN+rVV10": {"free_adsorbate": {"highest_filled": -9.78}}}, "runs_below": "They are those on the slab with its adsorbate, and any that ran out of memory. The references' had like inputs, and are left out with their warnings. The first steps were stopped after six on purpose, which the DFT code can call a failure.", "run_times": ["relaxations with a learned potential, and not DFT (69 atoms): 11 s on one shared H100.", "search for poses with the learned potential PET-MAD-S 1.6.0 and D3 (69 atoms): 552 s on 16 vCPUs (AMD EPYC).", "r²SCAN+rVV10 first steps from several poses in the DFT code, 3 runs (69 atoms): 3,189 to 5,208 s each on 8 vCPUs (Intel Xeon).", "r²SCAN+rVV10 relaxation, 3 runs (69 atoms): 137 to 199 s each on 8 vCPUs (AMD EPYC, Intel Xeon).", "r²SCAN+rVV10 forces at displaced structures, for vibrations, in the DFT code, 2 runs (69 atoms): 5,877 to 6,324 s each on 8 vCPUs (Intel Xeon).", "run in the DFT code that needed more memory, 2 runs: 857 to 868 s each on 8 vCPUs (Intel Xeon).", "r²SCAN+rVV10 single point, 2 runs (69 atoms): 864 to 872 s each on 16 vCPUs (Intel Xeon).", "r²SCAN+rVV10 single point, 3 runs (69 atoms): 352 to 511 s each on 8 vCPUs (AMD EPYC).", "rev-vdW-DF2 relaxation (69 atoms): 736 s on 8 vCPUs (Intel Xeon).", "rev-vdW-DF2 single point (69 atoms): 184 s on 8 vCPUs (Intel Xeon).", "vdW-DF2 relaxation (69 atoms): 1,802 s on 8 vCPUs (Intel Xeon).", "vdW-DF2 single point (69 atoms): 261 s on 8 vCPUs (Intel Xeon)."]}